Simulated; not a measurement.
{"formula": "V4Fe4Ir5", "space_group": "I4/m", "property": "Bader charges", "method": {"name": "r²SCAN, with Bader's analysis of the density", "program": "our DFT code", "known_error": "In our tests on over 100 crystals, our DFT code's and VASP's mean charges of an element differed by 0.01 e in the median, and by about 0.3 e at most, in perchlorates, where our DFT code's match a calculation with all the electrons."}, "notes": ["Sites are numbered by element in the order of the structure's list, and are given only where an element's atoms differ by 0.05 e or more.", "A Bader charge is not an oxidation state: in a salt it's usually smaller, and in an alloy it also counts how the atoms share the space.", "Our own script averages the atoms' charges, and gives any maximum of the density on a bond between two like atoms of a non-metal or metalloid to those atoms.", "Electrons between the atoms, as in an electride, count as an atom's unless the density has a maximum there.", "The values leave out spin–orbit coupling.", "The remaining notes are on the crystal's structure and ground state.", "r²SCAN puts the magnetic metals Cr, Fe and Co too low in energy beside many of their compounds, so one that has been made can seem unstable, most of all where that element is among its competing phases.", "r²SCAN can give a metal moments that are too large, or that the real one lacks, and can choose the wrong order."], "values": {"mean_charges_e": {"V": 1.16, "Fe": 0.15, "Ir": -1.05}, "charges_of_unlike_sites_e": {"Ir1": -0.58, "Ir2": -1.17}, "mean_basin_volumes_Å3": {"V": 9.4, "Fe": 11.8, "Ir": 17.9}}, "structure": {"cell": {"a": 9.575, "c": 3.799}, "sites": [["V", "8h", 0.1356, 0.2358, 0], ["Fe", "8h", 0.083, 0.6092, 0], ["Ir", "2a", 0, 0, 0], ["Ir", "8h", 0.3039, 0.4435, 0]], "relaxed_in": "r²SCAN", "starting_structure": "a calculated one from the Alexandria database"}, "ground_state": {"method": "r²SCAN", "program": "our DFT code", "energy_above_hull_meV_per_atom": 115, "magnetic_order": "ferrimagnetic"}, "notes_on_the_results": {"notes": ["The remaining notes are on the crystal's structure and ground state.", "The search of magnetic orders also led to another form, with space group C2/m and 13.40 Å³ per atom, which is 4 meV per atom lower."]}, "run_times": {"this_property": ["Our DFT code, r²SCAN single point with Bader charges (13 atoms, 648 k-points, spin-polarised): 82 s on 16 vCPUs (Intel Xeon)."]}}